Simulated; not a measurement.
{"material": "amorphous ZrO₂ on In₂AsP", "family": "amorphous insulators on silicon, germanium and other cubic channels", "design": {"channel": "In2AsP", "host": "Zr", "guest": null, "share": 0.4, "nitrogen": 0}, "what": "one periodic stack of amorphous ZrO₂ and In₂AsP(001), with two interfaces", "formula": "In48Zr48As20O108P20", "method": "A stack is periodic, with two abrupt interfaces on In₂AsP(001), and has no native oxide, interlayer, hydrogen or fixed charge. Both of the channel's faces end in In. The insulator has just enough extra anions to take the electrons of the faces' cut bonds. The channel is an unstrained, ordered cell of eight atoms, and not a random alloy. The insulator was melted and quenched between the faces by the learned potential PET-MAD, with every mass set to 25 u, under restraints that keep the channel whole, its back bonds free of anions, the anions apart and the film unpolarised. Then r²SCAN relaxed it for up to about eight steps at one k-point, with the channel's inner planes held, and lined up the two sides by the potentials at their atoms. The insulator's edges are medians over 6 cells of the glass alone, which PET-MAD quenched and r²SCAN relaxed. They are from PBE0 with 1/ε∞ of exact exchange, in one snapshot of PET-MAD's zero-point and 300 K vibrations. The channel's edges are HSE06's at r²SCAN's lattice, with the valence edge raised as spin–orbit coupling raises r²SCAN's. The code is our DFT code, but for the channel's lattice and spin–orbit shift and the glass's ε∞, which are VASP's.", "check_against_measurements": {"summary": "This method failed its check, against internal photoemission from one group on 12 channels and photoemission from seven groups on silicon. Between channels, a change in the insulator's conduction edge over the channel's valence edge was 0.68 eV off (root mean square), where 0.5 was allowed and predicting no change gives 0.70. A change of insulator was 0.69 eV off for electrons, against 0.64, and 0.87 for holes, against 0.92. Without silica, both were about twice as far off as predicting no change. Against internal photoemission, the conduction edges of insulators other than silica lay 0.5 eV too low on silicon, on average, and 0.5 eV too high on germanium. Barriers for holes were 0.7 eV too high on average, and Al₂O₃'s and HfO₂'s on silicon 0.9 to 2.3 eV too high. Nine of the alloy channels weren't compared, SiGe among them. The channel's gap, which the barrier for electrons subtracts, is unchecked, as are the density, the permittivity and the bonds.", "properties": {}}, "caveats": ["The potential feels no long-range field, and it sets where the ions near the interface end up, and so the interface's dipole. Melting eight pairs again in r²SCAN moved their mean barriers by up to 0.7 eV, and the standard errors leave that out.", "A stack has a gap if r²SCAN gives it over 0.3 eV at its one k-point. The others are averaged in, and the mean is unsound if they are the majority.", "By our own rule, a cell is partly crystallised if its cations' strongest Bragg peak is over half a perfect crystal's. Glassy ones have 0.15 to 0.4 of it, and some lie between.", "The hybrid's gaps of these glasses can miss those of real films by about 2 eV either way. Silica's is 9.9 eV against a measured 8.9 (Afanas'ev and Stesmans, 2000)."], "this_stack": {"electron_barrier_ev": 2.333, "hole_barrier_ev": 2.371, "r2scan_gap_at_one_k_point_ev": 1.452}, "mean_of_all_stacks": {"electron_barrier_ev": 2.43, "hole_barrier_ev": 2.275, "percent_with_a_gap": 100.0}, "partly_crystallised": false, "strongest_bragg_peak_of_the_cations": 0.259, "mean_atom_of_the_channel_faces": {"bonds_to_insulator_anions": 2.375, "bonds_to_insulator_cations": 0.125, "bonds_along_the_face": 0.0, "share_with_under_four_bonds": 0.0}, "largest_force_left_ev_angstrom": 0.158, "quench_ps": 13.8, "structure_from_learned_potential": {"lattice_angstrom": [[12.012, 0.0, 0.0], [0.0, 12.012, 0.0], [0.0, 0.0, 31.005]], "sites_fractional": [["In", 0.9985, 0.9869, 0.4925], ["In", 0.2782, 0.2313, 0.4936], ["In", 0.0447, 0.504, 0.4799], ["In", 0.2269, 0.7648, 0.4839], ["In", 0.4988, 0.9574, 0.4824], ["In", 0.7774, 0.2782, 0.4794], ["In", 0.4753, 0.4804, 0.4887], ["In", 0.7889, 0.766, 0.4817], ["P", 0.1504, 0.3577, 0.4385], ["As", 0.3913, 0.1146, 0.4378], ["P", 0.1172, 0.8895, 0.434], ["As", 0.3636, 0.6251, 0.4405], ["P", 0.6212, 0.3806, 0.4395], ["As", 0.8768, 0.1185, 0.4377], ["P", 0.6395, 0.8665, 0.4342], ["As", 0.8909, 0.6209, 0.4345], ["In", 0.0077, 0.2488, 0.3897], ["In", 0.2496, 0.0063, 0.3876], ["In", 0.0059, 0.7548, 0.3862], ["In", 0.2486, 0.4992, 0.3877], ["In", 0.5078, 0.2515, 0.3887], ["In", 0.7467, 0.0041, 0.3865], ["In", 0.5019, 0.7438, 0.3891], ["In", 0.7458, 0.5035, 0.3888], ["P", 0.125, 0.125, 0.339], ["As", 0.375, 0.375, 0.339], ["P", 0.125, 0.625, 0.339], ["As", 0.375, 0.875, 0.339], ["P", 0.625, 0.125, 0.339], ["As", 0.875, 0.375, 0.339], ["P", 0.625, 0.625, 0.339], ["As", 0.875, 0.875, 0.339], ["In", 0.004, 0.0, 0.2906], ["In", 0.246, 0.25, 0.2906], ["In", 0.004, 0.5, 0.2906], ["In", 0.246, 0.75, 0.2906], ["In", 0.504, 0.0, 0.2906], ["In", 0.746, 0.25, 0.2906], ["In", 0.504, 0.5, 0.2906], ["In", 0.746, 0.75, 0.2906], ["P", 0.125, 0.375, 0.2421], ["As", 0.375, 0.125, 0.2421], ["P", 0.125, 0.875, 0.2421], ["As", 0.375, 0.625, 0.2421], ["P", 0.625, 0.375, 0.2421], ["As", 0.875, 0.125, 0.2421], ["P", 0.625, 0.875, 0.2421], ["As", 0.875, 0.625, 0.2421], ["In", 0.004, 0.25, 0.1937], ["In", 0.246, 0.0, 0.1937], ["In", 0.004, 0.75, 0.1937], ["In", 0.246, 0.5, 0.1937], ["In", 0.504, 0.25, 0.1937], ["In", 0.746, 0.0, 0.1937], ["In", 0.504, 0.75, 0.1937], ["In", 0.746, 0.5, 0.1937], ["P", 0.125, 0.125, 0.1453], ["As", 0.375, 0.375, 0.1453], ["P", 0.125, 0.625, 0.1453], ["As", 0.375, 0.875, 0.1453], ["P", 0.625, 0.125, 0.1453], ["As", 0.875, 0.375, 0.1453], ["P", 0.625, 0.625, 0.1453], ["As", 0.875, 0.875, 0.1453], ["In", 0.0028, 0.9989, 0.0978], ["In", 0.2538, 0.2438, 0.0959], ["In", 0.0026, 0.5034, 0.0978], ["In", 0.2396, 0.7562, 0.0955], ["In", 0.5019, 0.0032, 0.0937], ["In", 0.739, 0.2517, 0.0964], ["In", 0.5042, 0.4986, 0.0989], ["In", 0.7388, 0.7565, 0.0947], ["P", 0.1305, 0.3798, 0.0524], ["As", 0.3751, 0.126, 0.0397], ["P", 0.1117, 0.8758, 0.0466], ["As", 0.3838, 0.6331, 0.0543], ["P", 0.6061, 0.3654, 0.0473], ["As", 0.8624, 0.1154, 0.049], ["P", 0.6054, 0.8668, 0.0437], ["As", 0.8747, 0.6268, 0.0474], ["In", 0.0184, 0.2317, 0.0158], ["In", 0.2408, 0.986, 0.9956], ["In", 0.9965, 0.7463, 0.9944], ["In", 0.252, 0.5146, 0.0086], ["In", 0.4634, 0.2872, 0.9885], ["In", 0.7435, 0.9792, 0.0005], ["In", 0.4766, 0.7325, 0.9874], ["In", 0.7181, 0.5121, 0.0113], ["O", 0.687, 0.7796, 0.5343], ["O", 0.0806, 0.437, 0.5458], ["Zr", 0.1599, 0.4857, 0.601], ["O", 0.2056, 0.2915, 0.7437], ["O", 0.3354, 0.8396, 0.9771], ["Zr", 0.2289, 0.7477, 0.9349], ["Zr", 0.096, 0.5655, 0.7031], ["Zr", 0.6588, 0.1562, 0.9054], ["O", 0.9204, 0.4762, 0.89], ["O", 0.8172, 0.5659, 0.7718], ["O", 0.0704, 0.0809, 0.8924], ["Zr", 0.9162, 0.3426, 0.6579], ["Zr", 0.6572, 0.9004, 0.6886], ["Zr", 0.5656, 0.0527, 0.6044], ["Zr", 0.8628, 0.1316, 0.5835], ["O", 0.7908, 0.2171, 0.6409], ["O", 0.857, 0.2746, 0.7186], ["Zr", 0.8376, 0.9306, 0.8055], ["O", 0.1007, 0.8122, 0.8437], ["O", 0.496, 0.9949, 0.5479], ["Zr", 0.0225, 0.2809, 0.745], ["O", 0.7893, 0.9924, 0.6912], ["Zr", 0.2842, 0.9997, 0.667], ["O", 0.7956, 0.6812, 0.8943], ["O", 0.5035, 0.219, 0.9271], ["O", 0.988, 0.2955, 0.9546], ["Zr", 0.6583, 0.3354, 0.6262], ["Zr", 0.1798, 0.6285, 0.8081], ["O", 0.528, 0.5742, 0.5395], ["O", 0.1638, 0.6565, 0.986], ["Zr", 0.2968, 0.732, 0.6411], ["O", 0.4099, 0.2356, 0.7809], ["O", 0.4372, 0.6267, 0.656], ["O", 0.4028, 0.017, 0.6195], ["O", 0.5924, 0.7559, 0.9067], ["O", 0.8906, 0.4108, 0.4926], ["Zr", 0.1071, 0.8968, 0.7832], ["Zr", 0.3999, 0.5587, 0.717], ["Zr", 0.3094, 0.3844, 0.788], ["O", 0.7936, 0.4322, 0.6044], ["O", 0.2541, 0.5351, 0.7574], ["Zr", 0.1127, 0.1666, 0.5883], ["O", 0.9164, 0.8472, 0.5232], ["Zr", 0.8563, 0.5936, 0.8407], ["O", 0.2403, 0.7829, 0.7839], ["O", 0.476, 0.8321, 0.8118], ["Zr", 0.4837, 0.2348, 0.7183], ["O", 0.8061, 0.4753, 0.6795], ["Zr", 0.7497, 0.212, 0.8091], ["O", 0.0633, 0.6748, 0.7569], ["O", 0.1661, 0.8459, 0.544], ["O", 0.3927, 0.3446, 0.5234], ["Zr", 0.3977, 0.3627, 0.5906], ["O", 0.3666, 0.8521, 0.6846], ["Zr", 0.5639, 0.4389, 0.8317], ["O", 0.1892, 0.9256, 0.9248], ["O", 0.5972, 0.5685, 0.7277], ["O", 0.0928, 0.1262, 0.767], ["O", 0.3898, 0.3803, 0.7166], ["O", 0.9896, 0.117, 0.5356], ["O", 0.7975, 0.2344, 0.8721], ["O", 0.2439, 0.6581, 0.6943], ["Zr", 0.3352, 0.9133, 0.5666], ["O", 0.8995, 0.7704, 0.6072], ["O", 0.9242, 0.5867, 0.5679], ["O", 0.2204, 0.318, 0.6022], ["O", 0.5812, 0.2656, 0.8515], ["O", 0.5896, 0.6384, 0.8214], ["O", 0.2361, 0.2176, 0.8273], ["O", 0.4404, 0.6991, 0.7481], ["Zr", 0.3385, 0.4999, 0.9047], ["Zr", 0.6011, 0.7283, 0.7682], ["O", 0.6207, 0.8809, 0.6262], ["Zr", 0.9103, 0.4092, 0.5561], ["O", 0.6793, 0.9996, 0.9349], ["O", 0.6814, 0.0705, 0.841], ["O", 0.5149, 0.5314, 0.8887], ["Zr", 0.8957, 0.7143, 0.7452], ["O", 0.3416, 0.143, 0.7063], ["Zr", 0.7438, 0.8418, 0.9145], ["O", 0.8287, 0.8434, 0.9695], ["O", 0.2952, 0.1377, 0.908], ["O", 0.2032, 0.4547, 0.6682], ["O", 0.1869, 0.5858, 0.9022], ["O", 0.097, 0.655, 0.509], ["O", 0.0043, 0.4857, 0.6389], ["Zr", 0.7191, 0.4634, 0.7339], ["O", 0.3747, 0.4298, 0.9673], ["O", 0.574, 0.2209, 0.5936], ["O", 0.1974, 0.1307, 0.644], ["O", 0.3922, 0.3827, 0.8549], ["O", 0.4506, 0.0527, 0.8545], ["O", 0.025, 0.4451, 0.7371], ["O", 0.6164, 0.624, 0.9766], ["Zr", 0.8574, 0.6023, 0.6291], ["O", 0.6116, 0.1466, 0.7563], ["O", 0.0396, 0.7795, 0.9312], ["O", 0.8583, 0.7489, 0.8107], ["O", 0.0416, 0.2882, 0.875], ["Zr", 0.4624, 0.7151, 0.8608], ["O", 0.7389, 0.0139, 0.5803], ["O", 0.2287, 0.8882, 0.6224], ["O", 0.5946, 0.0793, 0.6731], ["O", 0.5429, 0.4517, 0.6119], ["Zr", 0.2458, 0.289, 0.6745], ["O", 0.4592, 0.4703, 0.7834], ["O", 0.3601, 0.8686, 0.5036], ["O", 0.0259, 0.5876, 0.8355], ["O", 0.6966, 0.6667, 0.6143], ["O", 0.3778, 0.652, 0.9343], ["Zr", 0.7532, 0.8354, 0.5854], ["O", 0.4062, 0.7678, 0.5887], ["O", 0.6792, 0.8739, 0.8025], ["Zr", 0.5575, 0.9962, 0.801], ["Zr", 0.4122, 0.2182, 0.8678], ["Zr", 0.8522, 0.338, 0.9199], ["Zr", 0.0577, 0.1561, 0.8318], ["O", 0.1415, 0.1381, 0.9823], ["Zr", 0.6641, 0.5826, 0.9138], ["Zr", 0.0379, 0.7407, 0.5614], ["O", 0.7336, 0.7663, 0.722], ["O", 0.9476, 0.655, 0.6854], ["Zr", 0.5307, 0.6276, 0.5975], ["O", 0.7946, 0.2641, 0.5464], ["O", 0.2172, 0.9607, 0.7331], ["Zr", 0.1418, 0.2169, 0.9242], ["O", 0.6849, 0.3614, 0.7852], ["O", 0.7525, 0.4609, 0.9479], ["O", 0.5507, 0.8922, 0.7379], ["O", 0.3355, 0.6166, 0.8438], ["O", 0.3256, 0.5113, 0.5909], ["O", 0.9757, 0.2842, 0.596], ["O", 0.4027, 0.013, 0.7722], ["Zr", 0.366, 0.8549, 0.7508], ["O", 0.4036, 0.2792, 0.6467], ["O", 0.9321, 0.2491, 0.802], ["O", 0.9902, 0.0721, 0.6151], ["O", 0.7188, 0.4887, 0.859], ["O", 0.0563, 0.2706, 0.6797], ["O", 0.6293, 0.3129, 0.6923], ["O", 0.8072, 0.0809, 0.7709], ["O", 0.7397, 0.232, 0.9507], ["O", 0.2301, 0.1233, 0.5437], ["O", 0.3457, 0.8272, 0.8839], ["Zr", 0.2969, 0.9815, 0.8761], ["Zr", 0.0306, 0.9062, 0.888], ["Zr", 0.2688, 0.1238, 0.7701], ["O", 0.2118, 0.0037, 0.8212], ["Zr", 0.742, 0.1439, 0.7071], ["O", 0.8555, 0.9096, 0.8753], ["O", 0.9934, 0.9939, 0.8245], ["O", 0.2115, 0.3723, 0.9149], ["Zr", 0.0849, 0.4585, 0.8781], ["O", 0.1829, 0.4506, 0.8256], ["O", 0.1482, 0.6627, 0.6072], ["O", 0.949, 0.8778, 0.756]]}, "structure_after_r2scan": {"lattice_angstrom": [[12.012, 0.0, 0.0], [0.0, 12.012, 0.0], [0.0, 0.0, 31.005]], "sites_fractional": [["In", 0.0212, 0.9701, 0.5011], ["In", 0.2886, 0.226, 0.494], ["In", 0.0506, 0.5062, 0.4793], ["In", 0.2301, 0.7685, 0.4842], ["In", 0.5053, 0.9496, 0.4843], ["In", 0.786, 0.2764, 0.478], ["In", 0.4808, 0.4761, 0.4884], ["In", 0.7861, 0.7668, 0.4815], ["P", 0.1546, 0.3549, 0.4391], ["As", 0.3965, 0.1078, 0.4378], ["P", 0.1191, 0.888, 0.433], ["As", 0.3672, 0.6242, 0.442], ["P", 0.6256, 0.3777, 0.439], ["As", 0.8869, 0.1108, 0.4411], ["P", 0.6411, 0.8661, 0.4327], ["As", 0.8914, 0.6207, 0.4356], ["In", 0.007, 0.2466, 0.3911], ["In", 0.2498, 0.0063, 0.3876], ["In", 0.0051, 0.7539, 0.3865], ["In", 0.2502, 0.4997, 0.3884], ["In", 0.5076, 0.2508, 0.3888], ["In", 0.7522, 0.0093, 0.3874], ["In", 0.5013, 0.7429, 0.3891], ["In", 0.7476, 0.5043, 0.3889], ["P", 0.125, 0.125, 0.339], ["As", 0.375, 0.375, 0.339], ["P", 0.125, 0.625, 0.339], ["As", 0.375, 0.875, 0.339], ["P", 0.625, 0.125, 0.339], ["As", 0.875, 0.375, 0.339], ["P", 0.625, 0.625, 0.339], ["As", 0.875, 0.875, 0.339], ["In", 0.004, 0.0, 0.2906], ["In", 0.246, 0.25, 0.2906], ["In", 0.004, 0.5, 0.2906], ["In", 0.246, 0.75, 0.2906], ["In", 0.504, 0.0, 0.2906], ["In", 0.746, 0.25, 0.2906], ["In", 0.504, 0.5, 0.2906], ["In", 0.746, 0.75, 0.2906], ["P", 0.125, 0.375, 0.2421], ["As", 0.375, 0.125, 0.2421], ["P", 0.125, 0.875, 0.2421], ["As", 0.375, 0.625, 0.2421], ["P", 0.625, 0.375, 0.2421], ["As", 0.875, 0.125, 0.2421], ["P", 0.625, 0.875, 0.2421], ["As", 0.875, 0.625, 0.2421], ["In", 0.004, 0.25, 0.1937], ["In", 0.246, 0.0, 0.1937], ["In", 0.004, 0.75, 0.1937], ["In", 0.246, 0.5, 0.1937], ["In", 0.504, 0.25, 0.1937], ["In", 0.746, 0.0, 0.1937], ["In", 0.504, 0.75, 0.1937], ["In", 0.746, 0.5, 0.1937], ["P", 0.125, 0.125, 0.1453], ["As", 0.375, 0.375, 0.1453], ["P", 0.125, 0.625, 0.1453], ["As", 0.375, 0.875, 0.1453], ["P", 0.625, 0.125, 0.1453], ["As", 0.875, 0.375, 0.1453], ["P", 0.625, 0.625, 0.1453], ["As", 0.875, 0.875, 0.1453], ["In", 0.0008, 0.001, 0.0973], ["In", 0.2532, 0.2444, 0.0956], ["In", 0.0017, 0.5047, 0.0976], ["In", 0.239, 0.7567, 0.0951], ["In", 0.501, 0.0043, 0.0932], ["In", 0.7389, 0.2518, 0.0963], ["In", 0.5029, 0.4999, 0.0983], ["In", 0.7392, 0.7564, 0.0942], ["P", 0.1314, 0.3826, 0.0522], ["As", 0.3748, 0.1281, 0.0388], ["P", 0.1108, 0.8778, 0.0464], ["As", 0.385, 0.6366, 0.0537], ["P", 0.6056, 0.3653, 0.047], ["As", 0.8613, 0.1172, 0.0479], ["P", 0.6055, 0.8675, 0.0431], ["As", 0.8753, 0.6284, 0.0465], ["In", 0.0163, 0.2363, 0.0155], ["In", 0.2387, 0.9887, 0.995], ["In", 0.9964, 0.7499, 0.9934], ["In", 0.2523, 0.5182, 0.0078], ["In", 0.4638, 0.2901, 0.9878], ["In", 0.7414, 0.9827, 0.9991], ["In", 0.4796, 0.7358, 0.9864], ["In", 0.7181, 0.5124, 0.0111], ["O", 0.6804, 0.7862, 0.5335], ["O", 0.0885, 0.4376, 0.5443], ["Zr", 0.1721, 0.4841, 0.5986], ["O", 0.2081, 0.2933, 0.7432], ["O", 0.3348, 0.8408, 0.9778], ["Zr", 0.23, 0.7515, 0.9353], ["Zr", 0.0975, 0.5655, 0.6985], ["Zr", 0.6581, 0.163, 0.9039], ["O", 0.9226, 0.4803, 0.8885], ["O", 0.8262, 0.5646, 0.7708], ["O", 0.0698, 0.0872, 0.8929], ["Zr", 0.9306, 0.346, 0.659], ["Zr", 0.6642, 0.9021, 0.6879], ["Zr", 0.5757, 0.0579, 0.6042], ["Zr", 0.8692, 0.1347, 0.5839], ["O", 0.8, 0.2218, 0.6404], ["O", 0.8638, 0.2701, 0.7182], ["Zr", 0.8438, 0.9293, 0.8046], ["O", 0.1053, 0.8225, 0.8424], ["O", 0.4973, 0.0086, 0.5473], ["Zr", 0.0283, 0.2731, 0.7432], ["O", 0.7971, 0.9938, 0.6902], ["Zr", 0.2968, 0.0025, 0.6676], ["O", 0.7958, 0.6863, 0.8933], ["O", 0.5035, 0.2243, 0.9264], ["O", 0.988, 0.3008, 0.9543], ["Zr", 0.671, 0.3441, 0.6276], ["Zr", 0.1806, 0.6337, 0.8058], ["O", 0.5397, 0.5683, 0.538], ["O", 0.1621, 0.6593, 0.9858], ["Zr", 0.3081, 0.7367, 0.6371], ["O", 0.414, 0.241, 0.7814], ["O", 0.4436, 0.6251, 0.6556], ["O", 0.4137, 0.0259, 0.6201], ["O", 0.5923, 0.7602, 0.908], ["O", 0.898, 0.41, 0.4913], ["Zr", 0.1131, 0.9135, 0.7822], ["Zr", 0.4003, 0.5628, 0.7154], ["Zr", 0.3119, 0.3899, 0.7872], ["O", 0.7976, 0.4377, 0.6], ["O", 0.2561, 0.5377, 0.7558], ["Zr", 0.1167, 0.1649, 0.59], ["O", 0.9063, 0.8443, 0.5254], ["Zr", 0.8574, 0.5971, 0.8401], ["O", 0.2365, 0.7881, 0.7802], ["O", 0.4773, 0.8357, 0.8111], ["Zr", 0.49, 0.2411, 0.7186], ["O", 0.8021, 0.4674, 0.6757], ["Zr", 0.7545, 0.2146, 0.808], ["O", 0.0637, 0.66, 0.7538], ["O", 0.1407, 0.8663, 0.5399], ["O", 0.4017, 0.337, 0.5235], ["Zr", 0.4123, 0.3591, 0.5906], ["O", 0.3716, 0.8523, 0.6839], ["Zr", 0.5659, 0.4435, 0.8314], ["O", 0.1929, 0.932, 0.925], ["O", 0.6075, 0.5734, 0.7289], ["O", 0.0996, 0.1202, 0.7668], ["O", 0.3923, 0.3832, 0.7164], ["O", 0.0069, 0.115, 0.5374], ["O", 0.7978, 0.2421, 0.8706], ["O", 0.248, 0.6544, 0.6894], ["Zr", 0.3282, 0.9533, 0.5643], ["O", 0.9041, 0.7677, 0.6069], ["O", 0.928, 0.5881, 0.5648], ["O", 0.2279, 0.314, 0.6002], ["O", 0.5796, 0.2731, 0.8516], ["O", 0.5938, 0.6448, 0.8218], ["O", 0.2389, 0.2249, 0.8263], ["O", 0.4444, 0.7012, 0.7473], ["Zr", 0.3403, 0.504, 0.905], ["Zr", 0.6057, 0.7321, 0.7679], ["O", 0.6309, 0.8864, 0.6252], ["Zr", 0.9184, 0.4086, 0.5546], ["O", 0.6804, 0.0057, 0.9334], ["O", 0.6824, 0.0789, 0.8407], ["O", 0.5158, 0.5375, 0.8881], ["Zr", 0.901, 0.7124, 0.7439], ["O", 0.3493, 0.1465, 0.7064], ["Zr", 0.7444, 0.8472, 0.9132], ["O", 0.8275, 0.8476, 0.9683], ["O", 0.2956, 0.1439, 0.9072], ["O", 0.2066, 0.4509, 0.6653], ["O", 0.1895, 0.5904, 0.9024], ["O", 0.1027, 0.6583, 0.5081], ["O", 0.0101, 0.4886, 0.6356], ["Zr", 0.7242, 0.4643, 0.7335], ["O", 0.3764, 0.4338, 0.9671], ["O", 0.5842, 0.2271, 0.595], ["O", 0.2083, 0.1284, 0.6432], ["O", 0.3926, 0.3895, 0.8543], ["O", 0.4547, 0.059, 0.8546], ["O", 0.0176, 0.4342, 0.7244], ["O", 0.6163, 0.6236, 0.9766], ["Zr", 0.8572, 0.6014, 0.6266], ["O", 0.6163, 0.1508, 0.7561], ["O", 0.0423, 0.7862, 0.9306], ["O", 0.8559, 0.7501, 0.8086], ["O", 0.0457, 0.2937, 0.8747], ["Zr", 0.4635, 0.7185, 0.8603], ["O", 0.7475, 0.0172, 0.5788], ["O", 0.2415, 0.8964, 0.6188], ["O", 0.603, 0.0807, 0.6727], ["O", 0.5494, 0.4519, 0.6123], ["Zr", 0.2517, 0.2882, 0.6737], ["O", 0.4624, 0.4752, 0.783], ["O", 0.356, 0.8774, 0.5067], ["O", 0.0286, 0.5958, 0.8354], ["O", 0.701, 0.6701, 0.6122], ["O", 0.3783, 0.6543, 0.9351], ["Zr", 0.7597, 0.8372, 0.5828], ["O", 0.417, 0.7581, 0.5881], ["O", 0.682, 0.8795, 0.8034], ["Zr", 0.5621, 0.001, 0.8004], ["Zr", 0.412, 0.2248, 0.8666], ["Zr", 0.853, 0.3431, 0.9191], ["Zr", 0.0644, 0.1615, 0.8324], ["O", 0.1409, 0.1436, 0.9826], ["Zr", 0.6656, 0.5878, 0.9136], ["Zr", 0.0372, 0.7369, 0.5617], ["O", 0.7399, 0.7705, 0.7223], ["O", 0.9444, 0.6529, 0.6835], ["Zr", 0.5333, 0.6297, 0.5953], ["O", 0.8078, 0.2622, 0.5448], ["O", 0.2272, 0.9676, 0.7323], ["Zr", 0.1435, 0.2227, 0.9248], ["O", 0.6892, 0.3651, 0.7853], ["O", 0.7568, 0.4678, 0.9475], ["O", 0.5562, 0.8942, 0.7373], ["O", 0.3356, 0.6239, 0.8426], ["O", 0.3357, 0.5073, 0.588], ["O", 0.9838, 0.2855, 0.5961], ["O", 0.4088, 0.0162, 0.7717], ["Zr", 0.3711, 0.8567, 0.7507], ["O", 0.4099, 0.2802, 0.6472], ["O", 0.9397, 0.249, 0.8007], ["O", 0.9956, 0.0748, 0.617], ["O", 0.7203, 0.4936, 0.8592], ["O", 0.064, 0.257, 0.6781], ["O", 0.6355, 0.3157, 0.6933], ["O", 0.8105, 0.0803, 0.7705], ["O", 0.7402, 0.2382, 0.9493], ["O", 0.2491, 0.104, 0.5473], ["O", 0.3491, 0.83, 0.885], ["Zr", 0.3046, 0.9849, 0.877], ["Zr", 0.034, 0.913, 0.8872], ["Zr", 0.2765, 0.1281, 0.77], ["O", 0.2203, 0.0116, 0.8223], ["Zr", 0.7483, 0.1437, 0.7068], ["O", 0.8594, 0.9111, 0.874], ["O", 0.9957, 0.0013, 0.8241], ["O", 0.2131, 0.3778, 0.9151], ["Zr", 0.0876, 0.465, 0.8773], ["O", 0.1836, 0.4568, 0.8244], ["O", 0.1573, 0.6646, 0.6033], ["O", 0.9595, 0.8751, 0.7564]]}, "definitions": "The barrier for holes is the channel's valence edge less the insulator's, and that for electrons is the insulator's conduction edge less the channel's. By our own rule, the glass's valence edge passes over one filled level for every 20 anions, which in oxides usually puts it 0.2 to 0.7 eV under the highest, and with nitrogen can put it further. Its conduction edge passes over up to as many empty levels that are spread over fewer than ten atoms.", "run_times": ["r²SCAN and HSE06 on the channel's crystal in our DFT code (8 atoms): 118 s on 16 vCPUs (AMD EPYC).", "melt, quench and vibrations of the glass with PET-MAD, 6 runs (99 atoms): 888 to 1,535 s each on 4 vCPUs (AMD EPYC, Intel Xeon).", "r²SCAN relaxation of the glass in our DFT code, 6 runs (99 atoms): 70 to 394 s each on 16 vCPUs (AMD EPYC, Intel Xeon).", "levels of the glass in our DFT code, once with HSE06 and twice with dielectric-dependent PBE0, 6 runs (99 atoms): 195 to 486 s each on 16 vCPUs (AMD EPYC, Intel Xeon).", "melt and quench of the insulator on the channel with PET-MAD, 10 runs (244 atoms): 581 to 1,944 s each on 16 vCPUs (AMD EPYC, Intel Xeon).", "r²SCAN relaxation of the stack in our DFT code, 10 runs (244 atoms): 250 to 656 s each on 16 vCPUs (AMD EPYC, Intel Xeon)."]}